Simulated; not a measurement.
{"material": "amorphous Al₇₇Si₁₂B₁₁ oxynitride with 33% N", "family": "silicate glasses and oxynitrides", "design": {"base": "Al", "second": "Si", "second_percent": 12, "third": "B", "third_percent": 11, "fourth": null, "fourth_percent": 0, "nitrogen": 33}, "nominal_atomic_percent": {"Al": 32.92, "B": 4.7, "N": 18.89, "O": 38.36, "Si": 5.13}, "method": "One cell of this glass, which learned potentials quenched from the melt and DFT then relaxed. One cell's values scatter about the glass's. Springs kept the hot anions from pairing. So fast a quench leaves more disorder than a real glass has, and the composition may really crystallise or unmix. VASP then calculated the cells in r²SCAN+rVV10 at one k-point, without spin. A cell counts as relaxed if no force is over 0.15 eV/Å. A learned potential proposes how the ions follow a strain or a field, and directions in which it slides are pinned. That can leave one cell's modulus a fifth too high. The moduli are Voigt's averages, an upper bound. Neighbours are counted within 1.32 times the cation's usual distance to its three nearest anions, and their means are over the cations. The mean bond length averages each kind of bond's median. The formation energy is from the elements' crystals and molecules, whose runs had their own cutoff and k-meshes, with no correction. The electrons' responses are plain r²SCAN's. The spectrum is of independent electrons on a finer mesh, with the empty bands raised by HSE06's shift. Tauc's line is fitted where α is 30,000 to 200,000 per cm, and no gap is given where it ends well below the cells' lowest transitions. The index is at 633 nm, from ε∞ in a finite field, with that spectrum's dispersion.", "check_against_measurements": {"summary": "Against measurements on dense films and bulk glasses of oxides and oxynitrides, this method's mean error, and its root-mean-square error in a change, were: density 1% low and 5% (45 cases); Young's modulus 18% low and 21% (29 cases); index 1% high and 3% (34 cases); dielectric constant κ 3% low and 37% (76 cases); Tauc gap 13% low and 23% (31 cases, and 1 with no value). Over amorphous materials of all sorts, they were 1% high and 2% for 50 bond lengths, and 1% high and 13% for 53 coordination numbers. No formation energy or thermal conductivity was compared.", "properties": {"density": {"bar": "met", "least_change_taken_as_resolved": "12%"}, "Young's modulus": {"bar": "missed, with an error in a change of 21% (23% among films), against a bar of 11% and 64% for predicting no change", "least_change_taken_as_resolved": "26%"}, "refractive index": {"bar": "missed, with an error in a change of 4.1% among films, against a bar of 3.5% and 19% for predicting no change", "least_change_taken_as_resolved": "7%"}, "dielectric constant κ": {"bar": "missed, with an error in a change of 37% (45% among films), against a bar of 15% and 90% for predicting no change", "least_change_taken_as_resolved": "57%"}, "Tauc gap": {"bar": "missed, with an error in a change of 23%, against a bar of 9% and 39% for predicting no change", "least_change_taken_as_resolved": "26%"}, "mean bond length": {"bar": "missed, with an error in a change of 2.7% among films, against a bar of 2% and 22% for predicting no change", "least_change_taken_as_resolved": "4%"}, "mean coordination number": {"bar": "missed, with an error in a change of 13% (15% among films), against a bar of 10% and 69% for predicting no change", "least_change_taken_as_resolved": "17%"}}}, "atoms_in_the_cell": {"Al": 34, "B": 5, "N": 19, "O": 40, "Si": 5}, "density_g_per_cm3": 2.974, "youngs_modulus_gpa": 163.09, "mean_coordination": 4.25, "mean_bond_length_angstrom": 1.788, "formation_energy_ev_per_atom": -2.455, "static_dielectric_constant": 8.26, "refractive_index": 1.784, "tauc_gap_ev": 4.864, "bulk_modulus_gpa": 123.048, "shear_modulus_gpa": 63.752, "electronic_dielectric_constant": 3.116, "hse06_gap_between_levels_at_gamma_ev": 3.761, "failures": [], "structure_from_the_learned_potential": {"cubic_cell_side_angstrom": 10.436, "positions_angstrom": {"Al": [[9.79, 1.124, 1.469], [1.391, 8.534, 7.941], [0.841, 2.818, 5.946], [10.422, 10.327, 6.771], [8.843, 0.03, 9.601], [1.899, 7.691, 5.484], [9.022, 4.463, 7.386], [1.632, 0.55, 9.738], [2.838, 0.953, 7.164], [5.715, 8.462, 3.452], [6.67, 4.767, 2.134], [2.455, 6.295, 9.837], [8.566, 9.116, 3.703], [9.599, 7.291, 5.967], [5.354, 0.806, 5.17], [3.562, 4.656, 1.91], [7.62, 6.132, 4.719], [0.47, 8.617, 0.477], [3.908, 8.84, 0.627], [7.171, 7.914, 8.434], [2.106, 0.311, 4.54], [5.614, 1.995, 8.003], [1.825, 5.267, 4.41], [9.66, 0.878, 4.176], [8.088, 1.234, 6.461], [4.326, 7.63, 7.654], [5.289, 6.593, 10.389], [1.644, 3.622, 8.369], [5.855, 5.019, 7.376], [7.354, 8.116, 0.858], [9.631, 3.878, 3.377], [4.653, 5.784, 4.873], [6.822, 9.401, 6.352], [3.551, 1.152, 1.773]], "B": [[0.874, 5.163, 1.767], [1.808, 2.642, 0.737], [5.85, 2.088, 3.047], [4.45, 1.004, 9.702], [3.585, 3.557, 6.475]], "N": [[0.648, 1.073, 5.364], [4.267, 8.859, 2.52], [2.084, 8.425, 1.264], [1.543, 0.003, 7.999], [7.991, 8.859, 9.722], [0.1, 10.373, 0.085], [2.457, 2.76, 6.906], [3.499, 0.305, 0.124], [6.371, 6.128, 8.908], [8.49, 10.351, 5.207], [8.302, 1.382, 0.357], [0.918, 7.494, 9.356], [6.168, 2.287, 4.394], [9.148, 5.429, 9.128], [1.991, 5.105, 2.603], [5.643, 1.806, 9.866], [0.319, 8.576, 6.472], [6.362, 0.882, 6.795], [7.861, 4.556, 3.64]], "O": [[7.261, 8.791, 2.539], [8.365, 2.941, 5.896], [6.424, 2.757, 1.982], [1.018, 5.477, 0.366], [0.551, 3.871, 4.602], [7.332, 3.947, 8.083], [0.789, 2.272, 1.467], [4.767, 6.224, 6.706], [8.758, 7.501, 4.367], [4.135, 1.002, 8.328], [5.835, 9.55, 4.858], [4.794, 3.49, 7.275], [9.76, 10.144, 2.817], [3.096, 2.876, 1.312], [5.003, 4.809, 2.911], [3.497, 4.298, 5.34], [4.909, 1.148, 2.823], [0.072, 3.502, 7.439], [7.97, 8.084, 6.838], [5.716, 8.682, 7.639], [6.365, 4.756, 5.634], [5.591, 8.303, 0.325], [3.107, 6.625, 4.597], [9.121, 0.642, 7.819], [9.304, 2.172, 3.074], [1.741, 2.456, 9.761], [3.906, 5.585, 0.457], [2.36, 0.367, 2.802], [7.165, 3.997, 0.261], [8.715, 5.704, 6.186], [9.612, 7.367, 0.824], [2.832, 8.139, 6.949], [10.026, 4.909, 2.079], [3.77, 7.509, 9.376], [1.944, 8.98, 4.235], [0.736, 6.366, 5.319], [6.03, 6.893, 4.29], [6.761, 6.302, 1.164], [2.379, 5.118, 8.556], [3.557, 0.646, 5.53]], "Si": [[2.638, 8.995, 2.719], [7.183, 3.531, 4.858], [6.936, 2.287, 0.434], [7.552, 4.99, 9.438], [10.192, 6.405, 10.042]]}}, "structure_relaxed_by_dft": {"cubic_cell_side_angstrom": 10.406, "positions_angstrom": {"Al": [[9.774, 1.118, 1.466], [1.385, 8.518, 7.916], [0.827, 2.814, 5.927], [10.387, 10.296, 6.748], [8.827, 0.035, 9.568], [1.889, 7.664, 5.473], [8.97, 4.406, 7.351], [1.63, 0.557, 9.714], [2.826, 0.954, 7.14], [5.7, 8.443, 3.431], [6.661, 4.742, 2.131], [2.444, 6.289, 9.815], [8.554, 9.081, 3.691], [9.575, 7.254, 5.96], [5.321, 0.801, 5.145], [3.565, 4.638, 1.907], [7.598, 6.123, 4.711], [0.455, 8.589, 0.478], [3.904, 8.801, 0.599], [7.148, 7.899, 8.41], [2.087, 0.298, 4.516], [5.606, 2.004, 7.982], [1.829, 5.248, 4.4], [9.625, 0.875, 4.159], [8.059, 1.23, 6.445], [4.307, 7.619, 7.64], [5.289, 6.573, 10.38], [1.636, 3.63, 8.349], [5.823, 5.012, 7.355], [7.377, 8.085, 0.856], [9.601, 3.867, 3.356], [4.643, 5.772, 4.85], [6.8, 9.38, 6.331], [3.553, 1.129, 1.775]], "B": [[0.87, 5.143, 1.758], [1.816, 2.651, 0.745], [5.835, 2.081, 3.053], [4.436, 0.998, 9.672], [3.56, 3.558, 6.457]], "N": [[0.64, 1.067, 5.348], [4.254, 8.82, 2.494], [2.073, 8.366, 1.246], [1.531, 0.01, 7.975], [7.996, 8.83, 9.683], [0.102, 10.347, 0.088], [2.439, 2.762, 6.884], [3.484, 0.293, 0.118], [6.346, 6.115, 8.879], [8.461, 10.316, 5.191], [8.289, 1.381, 0.355], [0.896, 7.471, 9.32], [6.14, 2.294, 4.398], [9.118, 5.391, 9.1], [1.984, 5.082, 2.591], [5.619, 1.808, 9.847], [0.317, 8.549, 6.449], [6.336, 0.875, 6.772], [7.842, 4.545, 3.634]], "O": [[7.249, 8.771, 2.529], [8.335, 2.945, 5.899], [6.417, 2.744, 1.989], [1.02, 5.457, 0.352], [0.54, 3.859, 4.578], [7.285, 3.92, 8.071], [0.804, 2.255, 1.473], [4.741, 6.218, 6.687], [8.752, 7.467, 4.35], [4.12, 1.016, 8.295], [5.808, 9.52, 4.844], [4.769, 3.491, 7.259], [9.738, 10.11, 2.805], [3.114, 2.867, 1.325], [4.999, 4.795, 2.916], [3.48, 4.293, 5.309], [4.904, 1.128, 2.834], [0.066, 3.486, 7.428], [7.936, 8.051, 6.807], [5.694, 8.667, 7.626], [6.336, 4.757, 5.619], [5.603, 8.279, 0.324], [3.1, 6.617, 4.571], [9.095, 0.648, 7.793], [9.265, 2.166, 3.06], [1.749, 2.469, 9.735], [3.901, 5.566, 0.448], [2.347, 0.353, 2.784], [7.132, 3.984, 0.266], [8.681, 5.679, 6.179], [9.557, 7.34, 0.831], [2.826, 8.131, 6.926], [9.984, 4.889, 2.051], [3.75, 7.522, 9.368], [1.927, 8.94, 4.218], [0.737, 6.327, 5.326], [6.017, 6.88, 4.27], [6.765, 6.273, 1.159], [2.391, 5.123, 8.517], [3.533, 0.648, 5.506]], "Si": [[2.628, 8.939, 2.701], [7.156, 3.535, 4.848], [6.918, 2.274, 0.438], [7.524, 4.977, 9.417], [10.151, 6.38, 10.009]]}}, "run_times": ["melt and quench on the learned potential PET-MAD-S 1.6 (with VASP's single points, to correct its pressure), 6 runs (96 to 103 atoms): 3,891 to 6,661 s each on 4 vCPUs (AMD EPYC, Intel Xeon).", "r²SCAN+rVV10 relaxation in VASP, 6 runs (96 to 103 atoms): 209 to 370 s each on 16 vCPUs (AMD EPYC, Intel Xeon).", "r²SCAN response to a field in VASP, 4 runs (96 to 103 atoms): 714 to 1,274 s each on 16 vCPUs (AMD EPYC).", "r²SCAN+rVV10 force constants in VASP, 4 runs (96 to 103 atoms): 377 to 816 s each on 16 vCPUs (AMD EPYC).", "r²SCAN+rVV10 elastic constants in VASP, 6 runs (96 to 103 atoms): 508 to 796 s each on 16 vCPUs (AMD EPYC).", "HSE06 levels in VASP, 4 runs (96 to 103 atoms): 74 to 107 s each on 16 vCPUs (AMD EPYC).", "r²SCAN optical spectrum in VASP, 4 runs (96 to 103 atoms): 290 to 489 s each on 16 vCPUs (AMD EPYC)."]}